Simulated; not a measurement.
{"material": "amorphous SiO₂/largely crystalline HfO₂ with an oxide layer of 50% Ti and 50% U", "family": "dipole layers between amorphous silica and largely crystalline hafnia", "design": {"dopant": "U", "codopant": "Ti", "share": 50}, "added_cations_1e14_per_cm2": {"Ti": 3.63, "U": 3.63}, "method": "Learned potentials made this structure. NEP89 quenched the two films, and PET-MAD relaxed them, and then, with every mass set to 25 u, melted the middle of the stack at 5000 K, held it at 3200 K for 4.5 ps, cooled it to 1400 K in 9 ps and then to 100 K, and relaxed it. r²SCAN at 500 eV (PAW, Γ point, dipole correction) then relaxed it for up to 12 steps, towards 0.12 eV/Å. Atoms tagged 0 stayed where the potentials put them, and those tagged 2 moved as one body. The undoped stacks' and crystalline oxides' values were calculated beforehand in the DFT code, with the same PAW files. A threshold shift is the vacuum step of a blank, which is the same stack with a layer of HfO₂, less this stack's.", "check_against_measurements": "This method missed its check: for six elements, differences between mean shifts were 0.32 V off, where 0.25 was allowed and predicting no change gives 0.44. That supports a large change's direction, and not its size. The other quantities are unchecked. Measured with Ti alone, in other stacks: about +0.25 V for 1 nm of its oxide (Maeng et al., Applied Physics Letters 96, 082905, 2010). No measured shift was compared for U.", "limits": "There is no silicon channel, gate metal or fixed charge, and the layer was put at the interface by hand. The potentials have no explicit long-range electrostatics. PET-MAD's energies favour large dipoles more than r²SCAN's do, so it probably exaggerates differences between layers. The slab's free faces can set its gap. The melt's height is fixed by an assumed volume for each oxide, which the added thickness mostly repeats.", "note": "This is one small glass. Its step scatters from glass to glass by 0.6 to 1.2 V, depending on the layer, so only the mean of many is a prediction. A state's shares are as the DFT code divides it among the atoms, and another division would give other shares.", "zero_of_the_shifts": "The blank only adds HfO₂ to HfO₂, which should shift nothing, yet its vacuum step lies 0.26 ± 0.05 V from that of the stack with no layer, for an unknown cause. So the zero of these shifts is unsure by about that much, and those from the blank were mostly more negative than the measured ones. This layer's mean shift is negative from the blank and positive from the stack with no layer, so the calculation doesn't show which way it moves a threshold.", "threshold_shift_of_all_cells_V": {"mean": -0.193, "standard_error": 0.068, "cells": 116, "mean_from_the_stack_with_no_layer": 0.072}, "r2SCAN": {"vacuum_step_hafnia_less_silica_eV": -0.632, "slab_gap_eV": 2.046, "highest_filled_state_shares": {"Si": 0.0, "O": 0.95, "Hf": 0.05, "U": 0.0, "Ti": 0.0}, "lowest_empty_state_shares": {"Si": 0.0, "O": 0.16, "Hf": 0.01, "U": 0.83, "Ti": 0.0}, "threshold_shift_V": -0.896, "largest_force_left_eV_per_angstrom": 0.108, "dopants": {"Ti": {"effective_coordination_number": 4.14, "oxygen_bond_angstrom": 1.846, "share_of_its_oxygens_on_Si": 0.2, "share_of_its_oxygens_on_Hf": 0.47}, "U": {"effective_coordination_number": 4.41, "oxygen_bond_angstrom": 1.979, "share_of_its_oxygens_on_Si": 0.05, "share_of_its_oxygens_on_Hf": 0.55}}, "Si_O_Si_bridges": 46, "oxygens_on_one_Si": 4, "O_O_bonds": 0}, "structure_from_the_learned_potentials": {"cell_angstrom": [10.5, 10.5, 30.0], "elements": "Si O O O O O O O O O Si O Si O O Si Si Si O O O O Si O O O O O Si O O Si O O O Si Si O O O O O O O O Si O Si O O Si Si Si O Si Si Si Si O O Si O O Si O O O Si O O Si O O O Hf Hf Hf O O Hf Hf O O O O Hf O O O Hf O O Hf O O O Hf O O Hf Hf Hf O Hf O O O O Hf O Hf O O O Hf Hf O O O O Hf O Hf O Hf O O O O Hf O O O O O O O Hf O O O O Hf Hf O U O U U Ti O O O O O O O O O O O O U Ti O O O Ti Ti O O O", "tags": "1011111110001011000010010010010011111100010010001011111110001100110001112112111111112222111212121212212112212222211121222121221212221121112112221111111111111111111111111111", "positions_angstrom": [[7.062, 4.3, 11.453], [1.604, 3.578, 8.742], [9.075, 1.657, 9.619], [0.415, 3.001, 10.949], [7.375, 5.784, 12.134], [8.064, 9.832, 10.089], [4.371, 1.696, 12.736], [6.114, 4.639, 10.172], [5.502, 9.427, 10.705], [5.848, 6.997, 9.105], [1.526, 3.075, 7.209], [8.261, 9.441, 5.478], [9.493, 2.306, 11.021], [1.726, 1.472, 7.144], [1.238, 5.366, 10.555], [0.725, 6.77, 11.11], [8.939, 3.014, 6.124], [4.393, 4.19, 7.151], [9.164, 0.213, 7.601], [5.529, 4.785, 6.092], [3.785, 0.946, 10.338], [5.599, 0.946, 6.306], [9.341, 0.075, 5.983], [9.816, 6.812, 11.905], [7.541, 5.536, 7.662], [2.897, 3.779, 6.545], [6.803, 0.566, 12.221], [0.413, 10.182, 5.721], [8.28, 0.438, 8.921], [1.856, 7.183, 12.177], [4.138, 5.215, 8.384], [7.196, 8.347, 6.11], [2.989, 3.334, 10.983], [7.545, 8.359, 12.044], [0.761, 10.251, 10.506], [0.698, 0.278, 12.071], [1.459, 9.131, 9.563], [6.269, 3.273, 12.361], [1.435, 9.415, 7.961], [3.192, 10.084, 6.073], [8.231, 4.339, 5.421], [9.769, 1.119, 12.132], [5.116, 2.912, 7.847], [6.744, 0.899, 8.636], [8.334, 6.825, 9.885], [7.1, 5.345, 6.102], [7.702, 2.66, 7.148], [7.386, 6.855, 8.606], [2.998, 8.953, 10.065], [7.171, 6.848, 5.422], [1.594, 3.837, 10.309], [4.985, 5.74, 9.697], [3.266, 1.841, 11.578], [8.468, 3.55, 11.223], [4.238, 9.972, 9.871], [8.276, 7.002, 11.49], [6.972, 9.719, 11.303], [1.708, 10.411, 6.705], [7.702, 8.119, 7.639], [9.097, 1.572, 5.332], [5.97, 1.798, 12.94], [3.21, 5.235, 13.342], [4.488, 10.1, 8.302], [6.295, 1.896, 7.445], [0.674, 7.751, 9.826], [9.352, 0.775, 18.877], [5.653, 8.899, 6.128], [4.717, 10.113, 6.693], [10.487, 3.394, 6.635], [1.934, 1.3, 12.264], [3.371, 6.544, 12.418], [4.114, 6.214, 10.981], [4.704, 5.909, 24.668], [6.345, 5.632, 21.104], [5.203, 5.863, 19.493], [6.143, 9.412, 23.141], [10.454, 2.388, 19.475], [1.362, 0.888, 19.11], [3.785, 9.272, 20.897], [7.804, 0.614, 20.304], [2.518, 7.714, 20.498], [6.234, 8.122, 14.977], [6.6, 5.638, 16.773], [1.167, 4.069, 19.036], [2.262, 5.911, 24.616], [0.892, 2.412, 23.136], [9.955, 9.411, 24.668], [5.028, 0.662, 22.85], [3.68, 5.9, 20.871], [5.212, 9.124, 19.386], [8.074, 7.878, 16.759], [10.277, 7.662, 22.853], [3.013, 8.004, 17.004], [5.029, 7.66, 22.854], [6.795, 1.68, 18.466], [10.278, 4.162, 22.852], [0.096, 9.635, 19.134], [2.262, 2.412, 24.609], [0.059, 9.34, 17.054], [8.809, 4.16, 24.245], [6.146, 2.411, 23.146], [7.819, 4.1, 20.614], [9.955, 5.911, 24.667], [8.078, 7.782, 20.539], [6.525, 7.42, 19.305], [5.028, 4.16, 22.853], [2.304, 0.659, 22.654], [3.972, 7.423, 18.966], [0.894, 5.912, 23.141], [2.262, 9.415, 24.614], [3.556, 4.159, 24.242], [7.513, 2.414, 24.623], [7.556, 4.157, 22.661], [6.343, 2.41, 20.902], [2.522, 4.206, 20.54], [10.392, 5.729, 19.077], [7.556, 0.666, 22.661], [1.143, 2.504, 21.09], [7.555, 7.661, 22.66], [4.703, 9.41, 24.665], [3.556, 0.659, 24.239], [8.897, 5.867, 20.607], [6.143, 5.91, 23.143], [3.884, 7.828, 13.278], [3.557, 7.66, 24.243], [7.513, 9.414, 24.614], [9.052, 9.562, 20.707], [2.306, 4.163, 22.655], [6.481, 9.48, 21.022], [8.808, 7.66, 24.244], [9.957, 2.41, 24.665], [10.277, 0.66, 22.849], [2.458, 3.814, 15.854], [6.6, 4.314, 18.934], [4.704, 2.408, 24.668], [4.341, 0.53, 19.152], [3.617, 2.432, 20.621], [2.701, 0.538, 20.557], [7.513, 5.912, 24.616], [2.044, 8.831, 18.753], [9.689, 7.731, 19.122], [2.306, 7.661, 22.659], [0.893, 9.411, 23.14], [8.809, 0.661, 24.244], [1.148, 6.035, 20.797], [7.232, 6.615, 14.854], [8.282, 5.18, 14.738], [5.121, 2.502, 19.015], [10.195, 7.545, 16.337], [6.804, 9.178, 16.934], [0.97, 9.65, 13.186], [7.253, 0.173, 16.104], [9.285, 7.609, 14.616], [3.826, 6.296, 16.361], [8.032, 3.048, 16.408], [9.407, 5.653, 17.175], [1.19, 9.405, 21.002], [4.982, 8.949, 17.302], [5.56, 5.079, 14.435], [5.078, 2.74, 16.874], [7.077, 9.79, 18.656], [8.918, 2.338, 20.843], [3.98, 4.536, 15.261], [6.68, 1.878, 16.254], [6.204, 1.932, 14.506], [1.58, 7.471, 15.24], [3.962, 4.262, 18.937], [2.344, 8.657, 14.057], [7.906, 4.572, 17.35], [9.126, 3.973, 18.932], [3.069, 9.404, 15.478], [1.164, 6.744, 17.686]]}, "structure_after_r2SCAN": {"cell_angstrom": [10.5, 10.5, 30.0], "elements": "Si O O O O O O O O O Si O Si O O Si Si Si O O O O Si O O O O O Si O O Si O O O Si Si O O O O O O O O Si O Si O O Si Si Si O Si Si Si Si O O Si O O Si O O O Si O O Si O O O Hf Hf Hf O O Hf Hf O O O O Hf O O O Hf O O Hf O O O Hf O O Hf Hf Hf O Hf O O O O Hf O Hf O O O Hf Hf O O O O Hf O Hf O Hf O O O O Hf O O O O O O O Hf O O O O Hf Hf O U O U U Ti O O O O O O O O O O O O U Ti O O O Ti Ti O O O", "tags": "1011111110001011000010010010010011111100010010001011111110001100110001112112111111112222111212121212212112212222211121222121221212221121112112221111111111111111111111111111", "positions_angstrom": [[7.123, 4.247, 11.416], [1.604, 3.578, 8.742], [9.064, 1.632, 9.651], [0.475, 2.847, 10.936], [7.453, 5.704, 12.176], [8.077, 9.776, 10.032], [4.38, 1.712, 12.825], [6.201, 4.653, 10.134], [5.527, 9.3, 10.654], [5.848, 6.997, 9.105], [1.526, 3.075, 7.209], [8.261, 9.441, 5.478], [9.529, 2.224, 11.062], [1.726, 1.472, 7.144], [1.192, 5.257, 10.609], [0.753, 6.709, 11.088], [8.939, 3.014, 6.124], [4.393, 4.19, 7.151], [9.164, 0.213, 7.601], [5.529, 4.785, 6.092], [3.867, 0.861, 10.423], [5.599, 0.946, 6.306], [9.341, 0.075, 5.983], [9.848, 6.823, 11.872], [7.541, 5.536, 7.662], [2.897, 3.779, 6.545], [6.785, 0.513, 12.104], [0.413, 10.182, 5.721], [8.28, 0.438, 8.921], [1.897, 7.116, 12.139], [4.138, 5.215, 8.384], [7.196, 8.347, 6.11], [3.006, 3.246, 10.984], [7.574, 8.318, 12.014], [0.78, 10.141, 10.543], [0.728, 0.175, 12.108], [1.479, 9.065, 9.55], [6.264, 3.187, 12.219], [1.435, 9.415, 7.961], [3.192, 10.084, 6.073], [8.231, 4.339, 5.421], [9.798, 1.022, 12.158], [5.116, 2.912, 7.847], [6.744, 0.899, 8.636], [8.326, 6.768, 9.888], [7.1, 5.345, 6.102], [7.702, 2.66, 7.148], [7.386, 6.855, 8.606], [3.021, 8.89, 10.036], [7.171, 6.848, 5.422], [1.608, 3.754, 10.32], [5.019, 5.716, 9.683], [3.293, 1.772, 11.621], [8.549, 3.508, 11.278], [4.264, 9.902, 9.868], [8.301, 6.961, 11.494], [6.987, 9.641, 11.241], [1.708, 10.411, 6.705], [7.702, 8.119, 7.639], [9.097, 1.572, 5.332], [6.01, 1.738, 12.869], [3.244, 5.137, 13.287], [4.488, 10.1, 8.302], [6.295, 1.896, 7.445], [0.737, 7.652, 9.772], [9.556, 0.294, 18.794], [5.653, 8.899, 6.128], [4.717, 10.113, 6.693], [10.487, 3.394, 6.635], [1.974, 1.192, 12.3], [3.399, 6.473, 12.399], [4.142, 6.144, 10.968], [4.947, 5.412, 24.567], [6.576, 5.138, 20.984], [5.448, 5.376, 19.354], [6.386, 8.915, 23.041], [10.676, 1.903, 19.381], [1.567, 0.394, 19.032], [4.028, 8.758, 20.819], [8.032, 0.127, 20.221], [2.766, 7.209, 20.411], [6.368, 7.587, 14.906], [6.758, 5.206, 16.848], [1.384, 3.589, 18.931], [2.506, 5.414, 24.516], [1.136, 1.914, 23.036], [10.198, 8.913, 24.567], [5.271, 0.164, 22.75], [3.925, 5.411, 20.752], [5.44, 8.633, 19.289], [8.263, 7.456, 16.592], [10.52, 7.164, 22.753], [3.182, 7.647, 16.936], [5.272, 7.163, 22.754], [6.944, 1.155, 18.355], [10.522, 3.664, 22.751], [0.3, 9.156, 19.056], [2.506, 1.914, 24.509], [0.24, 8.863, 16.986], [9.052, 3.662, 24.144], [6.389, 1.913, 23.046], [8.041, 3.613, 20.524], [10.198, 5.413, 24.567], [8.306, 7.288, 20.453], [6.759, 6.945, 19.217], [5.272, 3.662, 22.753], [2.547, 0.161, 22.554], [4.197, 6.942, 18.855], [1.137, 5.414, 23.041], [2.506, 8.917, 24.514], [3.799, 3.661, 24.142], [7.757, 1.916, 24.523], [7.8, 3.659, 22.56], [6.575, 1.896, 20.807], [2.744, 3.73, 20.436], [10.605, 5.239, 18.994], [7.799, 0.169, 22.56], [1.371, 2.031, 20.982], [7.798, 7.163, 22.559], [4.947, 8.913, 24.565], [3.8, 0.162, 24.139], [9.135, 5.372, 20.511], [6.386, 5.412, 23.043], [3.932, 7.754, 13.246], [3.801, 7.162, 24.143], [7.756, 8.917, 24.514], [9.277, 9.07, 20.61], [2.549, 3.665, 22.555], [6.724, 8.998, 20.904], [9.051, 7.163, 24.143], [10.2, 1.912, 24.564], [10.52, 0.163, 22.749], [2.35, 3.584, 15.613], [6.819, 3.779, 18.849], [4.947, 1.911, 24.568], [4.532, 0.013, 19.065], [3.836, 1.932, 20.511], [2.921, 0.009, 20.459], [7.757, 5.414, 24.516], [2.278, 8.381, 18.682], [9.898, 7.242, 19.012], [2.549, 7.163, 22.559], [1.136, 8.914, 23.039], [9.052, 0.163, 24.144], [1.384, 5.541, 20.69], [7.355, 6.057, 14.909], [8.255, 4.507, 14.849], [5.317, 1.999, 18.94], [10.395, 7.062, 16.262], [6.948, 8.738, 16.775], [1.01, 9.552, 13.227], [7.247, -0.277, 15.853], [9.536, 6.776, 14.558], [3.908, 5.881, 16.274], [8.215, 2.475, 16.447], [9.596, 5.19, 17.09], [1.424, 8.907, 20.905], [5.154, 8.487, 17.195], [5.568, 4.706, 14.412], [5.18, 2.191, 16.804], [7.282, 9.312, 18.494], [9.147, 1.856, 20.748], [3.934, 4.198, 15.116], [6.783, 1.439, 16.13], [6.41, 1.817, 14.396], [1.771, 7.227, 15.161], [4.175, 3.766, 18.84], [2.434, 8.563, 14.082], [8.122, 4.059, 17.269], [9.337, 3.495, 18.826], [3.169, 9.208, 15.536], [1.363, 6.291, 17.583]]}, "run_times": ["melt and quench of 2 cells with the learned potential PET-MAD, 64 runs (172 atoms): 2,239 to 7,518 s each on 4 vCPUs (AMD EPYC, Intel Xeon).", "r²SCAN relaxation, 127 runs (172 atoms): 419 to 7,161 s each on 16 vCPUs (AMD EPYC, Intel Xeon).", "HSE06 single point, 3 runs (172 atoms): 728 to 854 s each on 16 vCPUs (AMD EPYC)."]}